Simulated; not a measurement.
{"formula": "CrFe2AlB4", "space_group": "Pmmm", "property": "magnetic ground state among collinear orders", "method": {"name": "r²SCAN", "program": "dft", "known_error": "On metals of V to Ni other than oxides and halides in our tests, it told rightly whether a magnet has a net moment or is an antiferromagnet in 82 of 96, made strong magnets' net moments 14% too large on average, and gave moments to 13 of 22 that have no magnetic order. Its competing phases and elements may have used any of our builds. Put on one zero, their energies agreed within 0.13 meV per atom in nine of ten, but about one magnetic run in fifty ended in another state."}, "notes": ["The moments are spins alone, and a site's is that within a sphere whose radius is about 0.4 of its atom's shortest bond.", "r²SCAN puts the magnetic metals Cr, Fe and Co too low in energy beside many of their compounds, so one that has been made can seem unstable, most of all where that element is among its competing phases.", "Plain r²SCAN's moments in the antiferromagnetic metals that we tested were about right where the measured ones are large, but 1 to 2 μB too high where those are about 2 μB or less. Plain r²SCAN also gives moments, small or large, to many metals that have no magnetic order."], "caution": "Some of these results are doubtful; see the notes after them.", "structure": {"cell": {"a": 2.895, "b": 2.923, "c": 8.064}, "sites": [["Cr", "1a", 0, 0, 0], ["Fe", "2r", 0, 0.5, 0.3015], ["Al", "1d", 0.5, 0, 0.5], ["B", "2s", 0.5, 0, 0.2215], ["B", "2t", 0.5, 0.5, 0.1079]], "relaxed_in": "r²SCAN", "starting_structure": "a calculated one, made by putting other elements into a structure from the Materials Project or the Crystallography Open Database and relaxing it with the learned potential PET-OMat"}, "values": {"magnetic_order": "antiferromagnetic", "kind_of_order_is_decided_in_this_method": false, "net_moment_μB_per_formula_unit": 0.0, "site_moments_μB": {"Cr": [1.32, -1.32], "Fe": [1.64, -1.64]}, "list_of_orders": [{"order": "parallel spins", "energy_meV_per_magnetic_atom": 0}, {"order": "the ground state's order (spins opposed in none of the Cr–Fe pairs at 2.83 Å, 1/4 of the Cr–Cr pairs at 2.91 Å and none of the Fe–Fe pairs at 3.20 Å)", "energy_meV_per_magnetic_atom": 5.7}, {"order": "spins opposed in none of the Cr–Fe pairs at 2.83 Å, half of the Cr–Cr pairs at 2.91 Å and none of the Fe–Fe pairs at 3.20 Å", "energy_meV_per_magnetic_atom": 10.1}, {"order": "Cr opposed to Fe (spins opposed in all of the Cr–Fe pairs at 2.83 Å, none of the Cr–Cr pairs at 2.91 Å and none of the Fe–Fe pairs at 3.20 Å)", "energy_meV_per_magnetic_atom": 39}]}, "ground_state": {"method": "r²SCAN", "program": "dft", "energy_above_hull_meV_per_atom": 27}, "notes_on_the_results": {"notes": ["By their coarse meshes of k-points, the list's energies can be several meV off.", "The magnetic order is undecided, since the lowest states are too close to rank with confidence. One of them has a net moment of 4.2 μB per formula unit, and the values are for another. Spins are parallel out to 2.84 Å, and opposed in half of the Cr–Cr pairs at 2.89 Å and in half of the Fe–Fe pairs at 2.89 Å. The spins form (100) layers 2.9 Å apart, two up and two down.", "This is the lowest state found from 23 collinear starts. The list's distances and energies, per Cr or Fe atom, are from rougher runs with fewer k-points, on the structure relaxed from parallel spins. With the two compared states relaxed and with the full k-points, this state lies 2.2 meV per Cr or Fe atom below parallel spins. The list leaves out further states, from +42 up.", "In its magnetic order, a distortion shifts atoms by up to 0.04 Å, which is averaged out in the structure that is given."]}}